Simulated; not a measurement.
{"formula": "ScRhO3", "space_group": "Cmcm", "property": "effective masses", "method": {"name": "r²SCAN without spin–orbit coupling or phonons, as the bare bands' conductivity masses, averaged over each edge's carriers at 300 K", "program": "The DFT code and BoltzTraP2 26.3.1"}, "notes": ["A carrier's mass is the harmonic mean over directions.", "The distance to the next band is the least at one k-point, among the states within 0.1 eV of the edge.", "Coordinates of k are in the reciprocal axes of the conventional cell.", "The remaining notes are on the crystal's structure and ground state.", "In our tests on compounds of Rh, Ir, Pd, Pt or Au with oxygen or a halogen, the gap in r²SCAN was typically 30 to 50% narrower than HSE06's, which may itself be too wide."], "caution": "Some of these results are doubtful; see the notes after them.", "structure": {"cell": {"a": 3.039, "b": 9.497, "c": 6.979}, "sites": [["Sc", "4c", 0, 0.2472, 0.25], ["Rh", "4a", 0, 0, 0], ["O", "4c", 0, 0.8968, 0.25], ["O", "8f", 0, 0.3586, 0.5549]], "relaxed_in": "r²SCAN", "starting_structure": "a calculated one from the Alexandria database"}, "values": {"electron_mass_mₑ": 1.1, "electron_masses_by_direction_mₑ": {"along a": 0.77, "along b": 1.1, "along c": 2.4}, "electron_density_of_states_mass_mₑ": 1.2, "effective_density_of_conduction_states_at_300_K_per_cm3": 3.2e+19, "conduction_bottom_at": "Γ", "distance_to_the_next_conduction_band_eV": 0.48, "hole_mass_mₑ": 3.5, "hole_masses_by_direction_mₑ": {"along c": 1.9, "along a": 5.0, "along b": 8.6}, "hole_density_of_states_mass_mₑ": 5.6, "effective_density_of_valence_states_at_300_K_per_cm3": 3.3e+20, "valence_top_at": "near k = (0.42, 1, 0)", "distance_to_the_next_valence_band_eV": 0.19}, "ground_state": {"method": "r²SCAN", "program": "dft", "energy_above_hull_meV_per_atom": 42, "magnetic_order": "none"}, "notes_on_the_results": {"notes": ["HSE06 puts the valence top at zone-boundary point k = (0, 1, 0), so the holes' masses may differ from these.", "The gap of these bands, 1.67 eV, is well under HSE06's with spin–orbit coupling, 3.28, but HSE06 can overstate the gaps of such compounds, so either may be the nearer.", "The remaining notes are on the crystal's structure and ground state.", "Another structure of this formula, one from the Materials Project in space group P2_1/c, lies 40 meV per atom below the crystal."], "on_the_method": {"known_error": "We have no test on bands as narrow as its holes', whose masses depend strongly on the functional, and whose real carriers often hop as small polarons."}}, "run_times": {"this_property": ["r²SCAN single point with band energies, 3 runs (10 atoms, 96 k-points): from 8 s (bands at 1 k-point) to 19 s (bands at 114 k-points) on 4 vCPUs (Intel Xeon), summing to 44 s.", "r²SCAN single point with band energies, 3 runs (10 atoms, 96 k-points): from 4 s to 17 s (both of those: bands at 320 k-points) on 16 vCPUs, summing to 26 s.", "BoltzTraP2, band interpolation and Boltzmann transport (10 atoms, 6 bands, 497 irreducible k-points): 9 s on 4 vCPUs (AMD EPYC).", "Together these used 10 vCPU-minutes."]}}